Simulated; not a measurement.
{"formula": "Na4HgAs2", "space_group": "R-3m", "property": "spin–orbit splittings at the band edges", "method": {"name": "r²SCAN with spin–orbit coupling", "program": "dft", "known_error": "In our tests on 11 semiconductors with no atom heavier than tellurium, r²SCAN's split-off energies were typically 5% under the measured ones (in Carrier and Wei, arXiv:cond-mat/0403409), while its gaps are usually too narrow, and its spin splittings have had only one test against measurement (Sakano et al., arXiv:1205.3005)."}, "notes": ["The bands, and so the gap, were made self-consistent with spin–orbit coupling, with no atom moved.", "The crystal has an inversion, which with time reversal keeps every level twofold, so no band's spins are split.", "Coordinates of k are in the reciprocal axes of the conventional cell.", "The remaining notes are on the crystal's structure and ground state.", "Without spin–orbit coupling, a narrow gap in r²SCAN+rVV10 of a compound of Sb, Te, Hg or Tl can be too wide as well as too narrow."], "values": {"r²SCAN_gap_without_the_coupling_eV": 0.98, "r²SCAN_gap_with_the_coupling_eV": 0.9, "valence_top_at": "zone-boundary point k = (0, 0, 1.5)", "conduction_bottom_at": "Γ", "valence_spin_splitting_meV": 0, "valence_spin_splitting_coefficient_α_eV_Å": 0, "conduction_spin_splitting_meV": 0, "conduction_spin_splitting_coefficient_α_eV_Å": 0}, "structure": {"cell": {"a": 5.057, "c": 26.174}, "sites": [["Na", "6c", 0, 0, 0.2073], ["Na", "6c", 0, 0, 0.4012], ["Hg", "3a", 0, 0, 0], ["As", "6c", 0, 0, 0.0947]], "relaxed_in": "r²SCAN+rVV10", "starting_structure": "a calculated one, made by putting other elements into a structure from the Materials Project or the Crystallography Open Database and relaxing it with the learned potential PET-OMat"}, "ground_state": {"method": "r²SCAN+rVV10", "program": "dft", "energy_above_hull_meV_per_atom": 0, "magnetic_order": "none"}, "notes_on_the_results": {"notes": ["Without the coupling, neither edge is a threefold level that lies clear of the other bands, so no split-off energy is given."]}, "run_times": {"this_property": ["r²SCAN single point, 2 runs (7 atoms): 5 s (49 k-points) and 10 s (242 k-points) on 4 vCPUs (Intel Xeon).", "r²SCAN single point with band energies, 2 runs (7 atoms, 108 k-points): 10 s (bands at 80 k-points) and 10 s (bands at 6 k-points) on 4 vCPUs.", "r²SCAN+SOC single point with band energies (7 atoms, 81 k-points, with a search for the band edges over many further k-points): 5 s on 16 vCPUs (AMD EPYC).", "Together these used 3.7 vCPU-minutes."]}}